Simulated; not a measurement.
{"formula": "Co5Cu", "space_group": "Amm2", "property": "electric field gradients and quadrupole couplings", "method": {"name": "r²SCAN", "program": "dft", "known_error": "In our tests on 74 crystals, none a known magnet or with a U, 83 quadrupole couplings lay typically 10% from the measured ones, but small ones can be far off, and in four salts with nearly degenerate d orbitals Fe's Mössbauer splittings were mostly 1.6 to 3 times too large."}, "notes": ["The gradients are for atoms at rest. Vzz is the tensor's principal value of largest size. A coupling is the size of eQVzz/h, for the isotope's tabulated quadrupole moment Q (Stone, IAEA, INDC(NDS)-0833, 2021). A site's number counts its element's sites in the structure's order.", "The gradients are those of the magnetic state, whose order, uneven filling of the orbitals or slight distortion can give a site a gradient or an asymmetry that the structure's symmetry forbids. Where it makes a site's atoms differ, the largest is given. An NQR line leaves out the hyperfine field of that order, which would split it.", "The remaining notes are on the crystal's structure and ground state.", "r²SCAN puts the magnetic metals Cr, Fe and Co too low in energy beside many of their compounds, so one that has been made can seem unstable, most of all where that element is among its competing phases.", "r²SCAN can give a metal moments that are too large, or that the real one lacks, and can choose the wrong order."], "caution": "Some of these results are doubtful; see the notes after them.", "values": {"sites": {"Co1": {"Vzz_1e21_V_per_m2": -2.63, "asymmetry": 0.32, "isotope": "59Co", "quadrupole_coupling_size_MHz": 26.7, "highest_NQR_line_MHz": 5.66}, "Co2": {"Vzz_1e21_V_per_m2": -1.66, "asymmetry": 0.58, "isotope": "59Co", "quadrupole_coupling_size_MHz": 16.8, "highest_NQR_line_MHz": 3.48}, "Co3": {"Vzz_1e21_V_per_m2": -1.03, "asymmetry": 0.03, "isotope": "59Co", "quadrupole_coupling_size_MHz": 10.4, "highest_NQR_line_MHz": 2.24}, "Co4": {"Vzz_1e21_V_per_m2": -0.27, "asymmetry": 0.38, "isotope": "59Co", "quadrupole_coupling_size_MHz": 2.79, "highest_NQR_line_MHz": 0.588}, "Co5": {"Vzz_1e21_V_per_m2": 1.53, "asymmetry": 0.2, "isotope": "59Co", "quadrupole_coupling_size_MHz": 15.5, "highest_NQR_line_MHz": 3.31}, "Cu": {"Vzz_1e21_V_per_m2": -0.33, "asymmetry": 0.55, "Vzz_axis": "along a", "isotope": "63Cu", "quadrupole_coupling_size_MHz": 1.73, "highest_NQR_line_MHz": 0.909}}}, "structure": {"cell": {"a": 4.035, "b": 2.476, "c": 12.971}, "sites": [["Co", "2a", 0, 0, 0], ["Co", "2a", 0, 0, 0.3302], ["Co", "2a", 0, 0, 0.6657], ["Co", "2b", 0.5, 0, 0.1089], ["Co", "2b", 0.5, 0, 0.7718], ["Cu", "2b", 0.5, 0, 0.441]], "relaxed_in": "r²SCAN", "starting_structure": "a calculated one from the Alexandria database"}, "ground_state": {"method": "r²SCAN", "program": "dft", "energy_above_hull_meV_per_atom": 76, "magnetic_order": "ferromagnetic"}, "notes_on_the_results": {"notes": ["At Cu, a coarser mesh of k-points changes the gradient by 10%.", "By Löwdin's projections, Cu's d orbitals hold 9.72 electrons, and dxy + dx²−y² − (dxz + dyz)/2 − dz² is +0.03, with z along the axis of Vzz. These counts move charge from anions to cations, so they compare only between sites with like neighbours, and to about 0.03 electron. A positive imbalance makes Vzz more positive, but uneven p orbitals, which aren't counted, often outweigh it.", "At Co1, Co2, Co3, Co4 and Co5, a coarser mesh of k-points may change the gradient by up to a quarter, or by 0.04 × 10²¹ V/m² where it is small."]}, "run_times": {"this_property": ["r²SCAN single point with electric field gradients, 2 runs (6 atoms, spin-polarised): 87 s (2,880 k-points) and 3.7 min (6,500 k-points) on 16 vCPUs (Intel Xeon).", "r²SCAN single point (6 atoms, 1,280 k-points, spin-polarised): 3.5 min on 4 vCPUs (Intel Xeon).", "Together these used 97 vCPU-minutes."]}}